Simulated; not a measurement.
{"formula": "Ti2VRh", "space_group": "P4/mmm", "property": "magnetic ground state among collinear orders", "method": {"name": "r²SCAN", "program": "dft", "known_error": "On metals of V to Ni other than oxides and halides in our tests, it told rightly whether a magnet has a net moment or is an antiferromagnet in 82 of 96, made strong magnets' net moments 14% too large on average, and gave moments to 13 of 22 that have no magnetic order. Its competing phases and elements may have used any of our builds. Put on one zero, their energies agreed within 0.13 meV per atom in nine of ten, but about one magnetic run in fifty ended in another state."}, "notes": ["The moments are spins alone, and a site's is that within a sphere whose radius is about 0.4 of its atom's shortest bond.", "Plain r²SCAN's moments in the antiferromagnetic metals that we tested were about right where the measured ones are large, but 1 to 2 μB too high where those are about 2 μB or less. Plain r²SCAN also gives moments, small or large, to many metals that have no magnetic order."], "caution": "Some of these results are doubtful; see the notes after them.", "structure": {"cell": {"a": 3.076, "c": 6.338}, "sites": [["Ti", "2g", 0, 0, 0.2531], ["V", "1c", 0.5, 0.5, 0], ["Rh", "1d", 0.5, 0.5, 0.5]], "relaxed_in": "r²SCAN", "starting_structure": "a calculated one from the Alexandria database"}, "values": {"magnetic_order": "antiferromagnetic", "kind_of_order_is_decided_in_this_method": true, "net_moment_μB_per_formula_unit": 0.0, "site_moments_μB": {"V": [1.51, -1.51]}, "list_of_orders": [{"order": "the ground state's order (spins opposed in all of the V–V pairs at 3.05 Å and none at 6.35 Å)", "energy_meV_per_magnetic_atom": -93}, {"order": "spins opposed in half of the V–V pairs at 3.05 Å and all at 6.35 Å", "energy_meV_per_magnetic_atom": -90}, {"order": "spins opposed in all of the V–V pairs at 3.05 Å and half at 6.35 Å", "energy_meV_per_magnetic_atom": -82}, {"order": "spins opposed in half of the V–V pairs at 3.05 Å and half at 6.35 Å", "energy_meV_per_magnetic_atom": -81}, {"order": "parallel spins (0.6 μB on V)", "energy_meV_per_magnetic_atom": 0}]}, "ground_state": {"method": "r²SCAN", "program": "dft", "energy_above_hull_meV_per_atom": 6}, "notes_on_the_results": {"notes": ["By their coarse meshes of k-points, the list's energies can be several meV off.", "Spins are opposed in all of the V–V pairs at 3.08 Å and in none at 4.35 Å. The spins form alternating (110) layers, 2.2 Å apart.", "This is the lowest state found from 12 collinear starts. The list's distances and energies, per V, are from rougher runs with fewer k-points, on the structure relaxed from parallel spins. With the two compared states relaxed and with the full k-points, this state lies 102 meV per V below parallel spins. The list leaves out further states, from −77 up."]}}